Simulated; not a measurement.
{"formula": "ScTi2N", "space_group": "Cmmm", "property": "surface energy and work function", "of": {"face": "(0 1 0)", "termination": "Ti, with ScN at 1.38 Å beneath it as cut"}, "method": {"name": "r²SCAN on a slab", "program": "dft", "known_error": "In our r²SCAN tests, work functions were 0.2 eV too low on average and up to 0.7 (37 faces of 16 crystals), and five elements' mean surface energies within 21% of measurement; compounds' are untested."}, "notes": ["The surface stress is rough: in our test on one face of a metal, it went from 0.8 to 1.9 N/m with the mesh and the thickness.", "The cut breaks 28.7 Sc–Ti (3.33 Å) and 14.3 Ti–Ti (2.79 Å) bonds per nm², for the two new faces together.", "The slab is bare and stoichiometric. A learned potential (PET-OMat) chose its cut and starting positions, from which r²SCAN relaxed it. A reconstruction may have been missed, and no other thickness was tried."], "values": {"surface_energy_J_per_m2": 2.26, "work_function_eV": 3.36, "tensile_surface_stress_averaged_over_directions_N_per_m": -0.3, "outer_atoms_move_out_from_slab_middle_A": {"Ti": -0.09}}, "structure": {"cell": {"a": 4.588, "b": 8.675, "c": 3.039}, "sites": [["Sc", "2a", 0, 0, 0], ["Ti", "4j", 0, 0.3415, 0.5], ["N", "2b", 0.5, 0, 0]], "relaxed_in": "r²SCAN", "starting_structure": "a calculated one from the Alexandria database", "slab": {"atoms": 16, "thickness_A": 17.3, "surface_cell": {"a": 3.04, "b": 4.59, "gamma": 90.0}}}, "ground_state": {"method": "r²SCAN", "program": "dft", "energy_above_hull_meV_per_atom": 77, "magnetic_order": "none"}, "run_times": {"this_property": ["The learned potential PET-OMat, first guess at the structure, which DFT may not use (4 atoms): 12 s on 4 vCPUs (Intel Xeon).", "The learned potential PET-OMat, screening and relaxations of candidate slabs, 3 runs (at most 112 atoms): from 21 s (1 face) to 2.5 min (12 faces) on 16 vCPUs, summing to 3.4 min.", "r²SCAN relaxation in a fixed cell, 3 runs (cell with vacuum, 4 steps): from 16 s (16 atoms, 96 k-points) to 40 s (32 atoms, 48 k-points) on 16 vCPUs (AMD EPYC), summing to 85 s.", "r²SCAN relaxation in a fixed cell (16 atoms, 96 k-points, cell with vacuum, 5 steps): 64 s on 4 vCPUs (Intel Xeon 6975P-C).", "r²SCAN single point, 5 runs: from 15 s (8 atoms, 1,728 k-points) to 49 s (32 atoms, 108 k-points, cell with vacuum) on 16 vCPUs (AMD EPYC), summing to 2.2 min.", "r²SCAN single point, 3 runs (4 atoms): from 35 s (3,240 k-points) to 63 s (3,654 k-points) on 4 vCPUs (Intel Xeon), summing to 2.4 min.", "Together these used 2.1 vCPU-hours.", "These runs were for 4 cuts of its faces together."]}}